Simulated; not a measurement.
{"formula": "BaSrHfNbO6", "space_group": "F-43m", "property": "plasma frequency and Fermi velocity", "method": {"name": "r²SCAN", "program": "The DFT code and BoltzTraP2 26.3.1", "known_error": "In our tests on 28 metals, its plasma frequencies missed the measured ones by 13% in the median and were mostly too high, most of all in the magnets Fe and FeSn, at 1.7 and 2.6 times the measured."}, "notes": ["BoltzTraP2 interpolated the bands from 98 irreducible k-points. The sums over the Fermi surface are at 300 K, without spin–orbit coupling, averaged over magnetic domains. The plasma frequency is Drude's, unscreened. All electrons are taken to have one mean free path λ, which isn't calculated. Correlations that make electrons heavier are left out.", "These are the figures of the magnetic order that is given, and can change much with that order.", "The remaining notes are on the crystal's structure and ground state.", "Without a U, r²SCAN can turn an insulating oxide or halide with moments into a metal.", "r²SCAN can give a metal moments that are too large, or that the real one lacks, and can choose the wrong order."], "caution": "The crystal's structure or ground state is in some doubt; see the notes after the results.", "structure": {"cell": {"a": 8.217}, "sites": [["Ba", "4a", 0, 0, 0], ["Sr", "4b", 0.5, 0.5, 0.5], ["Hf", "4c", 0.25, 0.25, 0.25], ["Nb", "4d", 0.75, 0.75, 0.75], ["O", "24g", 0.5031, 0.25, 0.25]], "relaxed_in": "r²SCAN", "starting_structure": "a calculated one from the Materials Project"}, "values": {"plasma_frequency_eV": 2.84, "rms_fermi_velocity_1e5_m_per_s": 4.22, "resistivity_times_mean_free_path_1e-16_ohm_m2": 27.0}, "ground_state": {"method": "r²SCAN", "program": "dft", "energy_above_hull_meV_per_atom": 54, "magnetic_order": "antiferromagnetic", "kind_of_order_is_decided_in_this_method": false}, "notes_on_the_results": {"notes": ["On their own k-mesh, these sums have 0.24 states per eV and atom at the Fermi level.", "The remaining notes are on the crystal's structure and ground state.", "The magnetic order is undecided, since the lowest states are too close to rank with confidence."]}, "run_times": {"this_property": ["r²SCAN single point with band energies, 3 runs (20 atoms, 432 k-points, spin-polarised): from 36 s (bands at 35 k-points) to 1.7 min (bands at 320 k-points) on 16 vCPUs (AMD EPYC), summing to 3.3 min.", "BoltzTraP2, band interpolation and Boltzmann transport, 2 runs (20 atoms, 12 bands): 3 s (35 irreducible k-points) and 3 s (98 irreducible k-points) on 4 vCPUs (AMD EPYC).", "Together these used 53 vCPU-minutes."]}}